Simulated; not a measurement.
{"formula": "Cd3ZnS4", "space_group": "P-43m", "property": "surface energy and band edges", "of": {"face": "(1 1 0)", "terminations": ["S, with 2 Cd at 0.11 Å beneath it as cut", "CdZnS2, with S at 1.92 Å beneath it as cut"]}, "method": {"name": "r²SCAN on a slab, with HSE06 for the band edges that are marked so", "program": "dft", "known_error": "In our tests on ten faces, ionisation energies were on average 0.4 eV off in HSE06 and 0.8 in r²SCAN, and up to 1.1 and 1.7 too low (MgO), and seven faces' affinities 0.3 and 0.4 eV off on average, and up to 0.9 and 1.2; the surface energy is untested."}, "notes": ["The cut breaks 6.4 Cd–S (2.54 Å) and 2.1 Zn–S (2.36 Å) bonds per nm², for the two new faces together.", "The slab's two sides differ, so its energy and stress are their means, and any pair of numbers is in the order of the terminations.", "The slab is bare and stoichiometric. A learned potential (PET-OMat) chose its cut and starting positions, from which r²SCAN relaxed it, with its middle held. A reconstruction may have been missed.", "The remaining notes are on the crystal's structure and ground state.", "The gap in r²SCAN is typically 20 to 30% too narrow, by our tests."], "values": {"mean_surface_energy_J_per_m2": 0.47, "ionisation_energy_eV": [6.25, 6.36], "electron_affinity_eV": [4.51, 4.62], "ionisation_energy_hse06_eV": [6.64, 6.74], "electron_affinity_hse06_eV": [4.3, 4.41], "mean_tensile_surface_stress_averaged_over_directions_N_per_m": 0.1, "outer_atoms_move_out_from_slab_middle_A": [{"S": 0.1}, {"Cd": -0.41, "Zn": -0.49, "S": 0.15}]}, "structure": {"cell": {"a": 5.753}, "sites": [["Cd", "3c", 0, 0.5, 0.5], ["Zn", "1a", 0, 0, 0], ["S", "4e", 0.2365, 0.2365, 0.2365]], "relaxed_in": "r²SCAN", "starting_structure": "a calculated one from the Materials Project", "slab": {"atoms": 40, "thickness_A": 20.3, "surface_cell": {"a": 5.75, "b": 8.14, "gamma": 90.0}}}, "ground_state": {"method": "r²SCAN", "program": "dft", "energy_above_hull_meV_per_atom": 13, "magnetic_order": "none"}, "run_times": {"this_property": ["The learned potential PET-OMat, first guess at the structure, which DFT may not use (8 atoms): 10 s on 4 vCPUs (Intel Xeon).", "The learned potential PET-OMat, screening and relaxations of candidate slabs, 4 runs (at most 128 atoms): from 37 s (1 face) to 4.2 min (9 faces) on 16 vCPUs, summing to 8.0 min.", "r²SCAN single point, 13 runs: from 13 s (16 atoms, 66 k-points) to 5.0 min (96 atoms, 21 k-points, cell with vacuum) on 16 vCPUs (AMD EPYC), summing to 27 min.", "r²SCAN single point, 10 runs: from 9 s (8 atoms, 72 k-points) to 78 s (8 atoms, 1,176 k-points) on 4 vCPUs, summing to 5.2 min.", "r²SCAN relaxation in a fixed cell, 2 runs (24 atoms, cell with vacuum, 4 steps): 24 s (6 k-points) and 43 s (9 k-points) on 4 vCPUs (Intel Xeon).", "r²SCAN relaxation in a fixed cell, 2 runs (cell with vacuum): 13 s (32 atoms, 9 k-points, 2 steps) and 21 s (40 atoms, 6 k-points, 4 steps) on 16 vCPUs (AMD EPYC).", "r²SCAN single point with band energies, 2 runs (cell with vacuum): 28 s (32 atoms, 16 k-points, bands at 20 k-points) and 50 s (40 atoms, 12 k-points, bands at 22 k-points) on 16 vCPUs (AMD EPYC).", "r²SCAN single point with band energies (8 atoms, 54 k-points, bands at 1 k-point): 6 s on 4 vCPUs (AMD EPYC).", "HSE06 single point, 3 runs: from 9 s (8 atoms, 54 k-points) to 53 s (24 atoms, 6 k-points, cell with vacuum) on 16 vCPUs (AMD EPYC), summing to 1.7 min.", "Together these used 11 vCPU-hours.", "These runs were for 6 cuts of its faces together."]}}